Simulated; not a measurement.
{"material": "amorphous SiO₂/largely crystalline HfO₂ with an oxide layer of Ti", "family": "dipole layers between amorphous silica and largely crystalline hafnia", "design": {"dopant": "Ti", "codopant": null, "share": 50}, "added_cations_1e14_per_cm2": {"Ti": 7.26}, "method": "Learned potentials made this structure. NEP89 quenched the two films, and PET-MAD relaxed them, and then, with every mass set to 25 u, melted the middle of the stack at 5000 K, held it at 3200 K for 4.5 ps, cooled it to 1400 K in 9 ps and then to 100 K, and relaxed it. r²SCAN at 500 eV (PAW, Γ point, dipole correction) then relaxed it for up to 12 steps, towards 0.12 eV/Å. Atoms tagged 0 stayed where the potentials put them, and those tagged 2 moved as one body. The undoped stacks' and crystalline oxides' values were calculated beforehand in the DFT code, with the same PAW files. A threshold shift is the vacuum step of a blank, which is the same stack with a layer of HfO₂, less this stack's.", "check_against_measurements": "This method missed its check: for six elements, differences between mean shifts were 0.32 V off, where 0.25 was allowed and predicting no change gives 0.44. That supports a large change's direction, and not its size. The other quantities are unchecked. Measured with Ti alone, in other stacks: about +0.25 V for 1 nm of its oxide (Maeng et al., Applied Physics Letters 96, 082905, 2010).", "limits": "There is no silicon channel, gate metal or fixed charge, and the layer was put at the interface by hand. The potentials have no explicit long-range electrostatics. PET-MAD's energies favour large dipoles more than r²SCAN's do, so it probably exaggerates differences between layers. The slab's free faces can set its gap. The melt's height is fixed by an assumed volume for each oxide, which the added thickness mostly repeats.", "note": "This is one small glass. Its step scatters from glass to glass by 0.6 to 1.2 V, depending on the layer, so only the mean of many is a prediction. A state's shares are as the DFT code divides it among the atoms, and another division would give other shares.", "zero_of_the_shifts": "The blank only adds HfO₂ to HfO₂, which should shift nothing, yet its vacuum step lies 0.26 ± 0.05 V from that of the stack with no layer, for an unknown cause. So the zero of these shifts is unsure by about that much, and those from the blank were mostly more negative than the measured ones. This layer's mean shift is negative from the blank and positive from the stack with no layer, so the calculation doesn't show which way it moves a threshold.", "threshold_shift_of_all_cells_V": {"mean": -0.029, "standard_error": 0.062, "cells": 127, "mean_from_the_stack_with_no_layer": 0.234}, "r2SCAN": {"vacuum_step_hafnia_less_silica_eV": -1.637, "slab_gap_eV": 2.781, "highest_filled_state_shares": {"O": 0.95, "Si": 0.0, "Hf": 0.05, "Ti": 0.0}, "lowest_empty_state_shares": {"O": 0.22, "Si": 0.01, "Hf": 0.02, "Ti": 0.75}, "threshold_shift_V": 0.547, "largest_force_left_eV_per_angstrom": 0.063, "dopants": {"Ti": {"effective_coordination_number": 4.37, "oxygen_bond_angstrom": 1.857, "share_of_its_oxygens_on_Si": 0.29, "share_of_its_oxygens_on_Hf": 0.54}}, "Si_O_Si_bridges": 44, "oxygens_on_one_Si": 8, "O_O_bonds": 0}, "structure_from_the_learned_potentials": {"cell_angstrom": [10.5, 10.5, 29.0], "elements": "O O O Si O O Si Si O O O O O O Si O O Si Si O O O Si O O Si Si Si Si O O O Si Si O O O O O O O O O Si O Si O O O O O O Si Si Si O Si O Si O Si O O Si O Si Si O O O O O O O Hf Hf O O O Hf O O O Hf O Hf Hf O O O O Hf O Hf O O Hf O Hf O Hf O O Hf O Hf O O O O O O Hf O O O O Hf Hf Hf O O O O O Hf O Hf O O O Hf Hf Hf O O Hf O Hf O O O O O O O Ti Ti O Ti O Ti Ti O O O O O O Ti Ti Ti O O O O O O", "tags": "010101000100110001111001111100000010100001110011001100111000000011110011212111122111122221111111211112222122122221112211222111121211211221221121111111111111111111111111", "positions_angstrom": [[1.491, 1.993, 8.831], [2.45, 4.026, 10.31], [9.067, 2.102, 5.325], [5.162, 9.22, 11.685], [9.126, 8.83, 7.483], [1.523, 5.959, 11.686], [10.117, 4.784, 8.207], [3.852, 3.66, 6.494], [1.049, 8.034, 7.55], [5.161, 8.491, 10.214], [8.272, 7.332, 5.483], [5.706, 0.946, 8.052], [7.45, 2.363, 9.498], [0.289, 10.117, 9.095], [5.2, 6.271, 7.109], [8.322, 10.027, 5.288], [3.523, 3.583, 8.054], [0.629, 1.019, 9.821], [2.279, 4.556, 11.817], [8.206, 3.687, 11.579], [8.322, 8.577, 11.668], [2.605, 4.09, 5.582], [10.39, 8.672, 8.486], [1.526, 0.696, 11.134], [9.221, 6.171, 11.826], [8.77, 3.057, 10.188], [7.833, 10.121, 11.486], [8.281, 5.033, 12.48], [1.323, 4.971, 5.956], [8.034, 4.657, 5.679], [4.728, 7.453, 6.103], [4.507, 6.543, 8.556], [7.152, 0.854, 8.803], [3.943, 8.838, 6.399], [2.682, 7.785, 10.281], [4.949, 4.838, 6.404], [9.686, 4.379, 9.708], [9.481, 3.463, 7.503], [6.614, 1.457, 5.606], [8.233, 0.871, 7.584], [0.058, 4.29, 5.217], [7.737, 10.293, 9.859], [3.899, 8.954, 15.457], [3.954, 7.924, 9.262], [1.112, 4.947, 7.585], [1.286, 8.006, 5.937], [9.822, 1.826, 10.309], [3.714, 1.761, 10.19], [4.82, 10.1, 5.972], [6.773, 6.34, 7.37], [6.771, 5.759, 12.605], [9.902, 7.661, 9.665], [9.26, 3.594, 5.886], [5.319, 1.043, 6.462], [2.826, 2.834, 9.304], [2.706, 7.828, 13.081], [3.098, 0.946, 11.48], [9.29, 6.03, 7.568], [9.034, 8.709, 5.858], [0.013, 8.662, 5.209], [8.076, 6.075, 6.486], [2.578, 8.879, 5.549], [1.52, 6.485, 5.46], [8.101, 0.973, 5.962], [6.284, 10.377, 11.86], [1.904, 7.517, 11.706], [9.589, 7.638, 11.262], [8.529, 7.38, 14.517], [3.565, 8.89, 7.978], [4.25, 2.17, 6.066], [5.728, 0.594, 16.594], [6.532, 8.533, 15.755], [6.771, 5.371, 23.085], [4.081, 3.197, 19.51], [4.059, 5.608, 23.184], [0.087, 5.394, 19.184], [8.592, 4.554, 13.984], [2.364, 3.946, 15.055], [8.825, 6.421, 18.49], [4.176, 1.706, 23.224], [8.083, 0.257, 23.226], [8.12, 2.114, 15.036], [7.787, 1.286, 18.127], [9.114, 8.379, 19.373], [0.391, 1.597, 14.316], [6.841, 7.299, 22.398], [1.277, 3.564, 21.615], [5.138, 7.321, 23.617], [10.357, 3.488, 23.204], [9.109, 3.825, 18.929], [2.405, 9.967, 17.574], [2.279, 2.403, 18.365], [10.074, 8.266, 17.267], [0.485, 10.094, 17.017], [8.187, 1.354, 20.821], [2.251, 0.914, 19.811], [9.434, 9.079, 23.02], [2.259, 5.885, 20.04], [3.922, 5.126, 19.287], [6.534, 3.467, 17.049], [9.449, 1.774, 19.181], [7.9, 8.057, 23.791], [8.186, 6.181, 21.253], [9.05, 5.108, 22.778], [5.566, 1.955, 21.791], [4.978, 7.497, 16.709], [2.59, 2.115, 22.142], [4.77, 5.395, 21.37], [9.984, 10.186, 18.952], [2.205, 5.021, 22.621], [2.854, 10.497, 23.384], [8.358, 9.012, 21.309], [6.261, 3.877, 21.636], [3.964, 1.31, 17.945], [3.12, 9.359, 21.051], [1.169, 3.559, 19.578], [10.133, 6.768, 23.264], [4.049, 8.935, 22.854], [9.639, 6.688, 16.097], [7.426, 10.115, 16.899], [4.507, 3.656, 23.699], [5.367, 0.016, 23.344], [7.894, 3.295, 22.683], [5.618, 0.464, 19.759], [0.205, 7.277, 19.998], [7.434, 4.937, 18.241], [4.57, 8.688, 18.165], [9.261, 1.8, 22.561], [8.14, 5.236, 16.348], [0.082, 0.351, 23.171], [0.403, 5.306, 17.175], [3.836, 10.1, 19.325], [6.703, 0.115, 21.718], [5.821, 2.052, 18.42], [6.568, 3.717, 19.684], [2.752, 7.349, 23.08], [1.563, 0.219, 21.651], [2.856, 4.382, 17.651], [1.169, 6.826, 21.872], [5.674, 8.77, 21.451], [0.134, 1.783, 21.043], [10.427, 5.073, 21.256], [0.711, 8.795, 21.987], [7.466, 8.862, 18.362], [3.177, 6.692, 16.198], [3.253, 1.739, 12.871], [9.254, 0.959, 14.256], [5.258, 5.116, 13.467], [0.924, 6.587, 15.096], [6.783, 7.556, 14.15], [5.592, 8.222, 12.889], [2.002, 5.248, 16.174], [3.808, 0.129, 16.322], [0.464, 8.263, 11.87], [3.751, 4.847, 12.509], [2.88, 1.33, 15.504], [5.571, 6.31, 14.905], [1.181, 9.32, 15.229], [5.897, 3.673, 14.238], [7.44, 3.75, 15.272], [2.011, 2.438, 14.024], [2.289, 8.019, 14.852], [1.376, 3.548, 12.676], [3.753, 9.994, 11.732], [5.492, 5.983, 18.151], [8.709, 0.467, 12.555], [0.482, 1.661, 17.654], [9.143, 10.337, 15.772]]}, "structure_after_r2SCAN": {"cell_angstrom": [10.5, 10.5, 29.0], "elements": "O O O Si O O Si Si O O O O O O Si O O Si Si O O O Si O O Si Si Si Si O O O Si Si O O O O O O O O O Si O Si O O O O O O Si Si Si O Si O Si O Si O O Si O Si Si O O O O O O O Hf Hf O O O Hf O O O Hf O Hf Hf O O O O Hf O Hf O O Hf O Hf O Hf O O Hf O Hf O O O O O O Hf O O O O Hf Hf Hf O O O O O Hf O Hf O O O Hf Hf Hf O O Hf O Hf O O O O O O O Ti Ti O Ti O Ti Ti O O O O O O Ti Ti Ti O O O O O O", "tags": "010101000100110001111001111100000010100001110011001100111000000011110011212111122111122221111111211112222122122221112211222111121211211221221121111111111111111111111111", "positions_angstrom": [[1.491, 1.993, 8.831], [2.382, 4.042, 10.235], [9.067, 2.102, 5.325], [5.11, 9.216, 11.654], [9.126, 8.83, 7.483], [1.408, 5.956, 11.594], [10.117, 4.784, 8.207], [3.852, 3.66, 6.494], [1.049, 8.034, 7.55], [5.131, 8.522, 10.178], [8.272, 7.332, 5.483], [5.706, 0.946, 8.052], [7.45, 2.356, 9.495], [0.288, 10.114, 9.092], [5.2, 6.271, 7.109], [8.322, 10.027, 5.288], [3.523, 3.583, 8.054], [0.621, 1.02, 9.81], [2.148, 4.548, 11.732], [8.179, 3.673, 11.562], [8.275, 8.547, 11.625], [2.605, 4.09, 5.582], [10.39, 8.672, 8.486], [1.517, 0.697, 11.121], [9.162, 6.155, 11.801], [8.771, 3.053, 10.183], [7.79, 10.083, 11.459], [8.228, 5.017, 12.461], [1.323, 4.971, 5.956], [8.034, 4.657, 5.679], [4.728, 7.453, 6.103], [4.507, 6.543, 8.556], [7.152, 0.854, 8.803], [3.943, 8.838, 6.399], [2.655, 7.781, 10.26], [4.949, 4.838, 6.404], [9.69, 4.371, 9.705], [9.481, 3.463, 7.503], [6.614, 1.457, 5.606], [8.233, 0.871, 7.584], [0.058, 4.29, 5.217], [7.683, 10.265, 9.843], [3.716, 8.887, 15.377], [3.932, 7.918, 9.248], [1.112, 4.947, 7.585], [1.286, 8.006, 5.937], [9.814, 1.818, 10.299], [3.712, 1.782, 10.184], [4.82, 10.1, 5.972], [6.773, 6.34, 7.37], [6.696, 5.713, 12.552], [9.898, 7.65, 9.653], [9.26, 3.594, 5.886], [5.319, 1.043, 6.462], [2.816, 2.834, 9.287], [2.646, 7.763, 13.035], [3.082, 0.965, 11.463], [9.29, 6.03, 7.568], [9.034, 8.709, 5.858], [0.013, 8.662, 5.209], [8.076, 6.075, 6.486], [2.578, 8.879, 5.549], [1.52, 6.485, 5.46], [8.101, 0.973, 5.962], [6.256, 10.335, 11.884], [1.842, 7.498, 11.659], [9.55, 7.616, 11.242], [8.377, 7.356, 14.391], [3.565, 8.89, 7.978], [4.25, 2.17, 6.066], [5.491, 0.497, 16.424], [6.327, 8.438, 15.627], [6.437, 5.262, 22.905], [3.779, 3.108, 19.377], [3.724, 5.499, 23.005], [-0.178, 5.271, 19.004], [8.528, 4.541, 13.969], [2.258, 3.963, 14.879], [8.574, 6.317, 18.332], [3.841, 1.596, 23.044], [7.748, 0.147, 23.047], [7.965, 2.053, 14.96], [7.536, 1.179, 17.962], [8.826, 8.263, 19.228], [0.244, 1.624, 14.26], [6.506, 7.189, 22.219], [0.942, 3.455, 21.436], [4.803, 7.212, 23.438], [10.022, 3.379, 23.024], [8.816, 3.713, 18.75], [2.183, 9.893, 17.438], [2.011, 2.286, 18.198], [9.861, 8.138, 17.122], [0.251, 9.973, 16.91], [7.876, 1.248, 20.642], [1.961, 0.821, 19.644], [9.099, 8.969, 22.84], [1.928, 5.726, 19.861], [3.632, 5.023, 19.128], [6.324, 3.365, 16.895], [9.189, 1.673, 19.02], [7.565, 7.947, 23.612], [7.852, 6.072, 21.074], [8.715, 4.999, 22.599], [5.232, 1.846, 21.612], [4.781, 7.422, 16.609], [2.255, 2.006, 21.963], [4.435, 5.286, 21.19], [9.718, 10.065, 18.828], [1.87, 4.912, 22.442], [2.519, 10.388, 23.204], [8.024, 8.903, 21.13], [5.926, 3.768, 21.457], [3.734, 1.223, 17.809], [2.787, 9.251, 20.877], [0.848, 3.414, 19.387], [9.798, 6.659, 23.085], [3.714, 8.826, 22.674], [9.426, 6.58, 15.951], [7.204, 10.044, 16.724], [4.172, 3.546, 23.519], [5.032, -0.093, 23.165], [7.56, 3.186, 22.503], [5.353, 0.356, 19.587], [-0.076, 7.166, 19.822], [7.161, 4.859, 18.115], [4.309, 8.555, 18.082], [8.926, 1.691, 22.382], [7.826, 5.227, 16.224], [-0.253, 0.241, 22.992], [0.143, 5.168, 16.981], [3.555, 10.001, 19.176], [6.368, 0.006, 21.539], [5.587, 1.949, 18.271], [6.273, 3.599, 19.522], [2.418, 7.239, 22.9], [1.228, 0.11, 21.471], [2.58, 4.265, 17.502], [0.834, 6.716, 21.693], [5.339, 8.66, 21.271], [-0.184, 1.68, 20.874], [10.087, 4.954, 21.064], [0.376, 8.685, 21.808], [7.22, 8.762, 18.157], [2.95, 6.653, 16.151], [3.213, 1.789, 12.834], [9.141, 0.934, 14.195], [5.142, 5.044, 13.343], [0.739, 6.533, 14.973], [6.624, 7.456, 14.058], [5.471, 8.15, 12.809], [1.788, 5.202, 16.036], [3.586, 0.087, 16.174], [0.414, 8.26, 11.858], [3.617, 4.827, 12.417], [2.648, 1.335, 15.415], [5.365, 6.213, 14.789], [1.0, 9.284, 15.099], [5.784, 3.587, 14.077], [7.264, 3.69, 15.175], [1.877, 2.438, 13.912], [2.101, 7.964, 14.775], [1.224, 3.516, 12.541], [3.723, 10.015, 11.737], [5.239, 5.881, 18.026], [8.678, 0.461, 12.477], [0.21, 1.528, 17.497], [8.969, 10.269, 15.667]]}, "run_times": ["melt and quench of 2 cells with the learned potential PET-MAD, 64 runs (168 atoms): 2,288 to 5,323 s each on 4 vCPUs (AMD EPYC, Intel Xeon).", "r²SCAN relaxation, 128 runs (168 atoms): 71 to 881 s each on 16 vCPUs (AMD EPYC, Intel Xeon).", "HSE06 single point, 4 runs (168 atoms): 429 to 846 s each on 16 vCPUs (AMD EPYC, Intel Xeon)."]}